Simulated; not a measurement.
{"formula": "Ba2Cu2US5", "space_group": "C2/m", "property": "band gap", "method": {"name": "HSE06, without phonons or spin–orbit coupling", "program": "dft", "known_error": "We have no test on such magnets, and in our tests on four magnetic dioxides of actinides HSE06 missed the measured gap by 0.3 eV on average."}, "notes": ["The least direct gap is taken within one spin.", "HSE06 with spin–orbit coupling isn't set up here for magnets.", "Spin–orbit coupling, which is left out, splits a partly filled f shell, and may change this gap markedly.", "Coordinates of k are in the reciprocal axes of the conventional cell.", "The remaining notes are on the crystal's structure and ground state.", "A partly filled 5f shell has several states in r²SCAN, and a calculation can end in one that is up to 0.1 eV per atom above the lowest, with another gap and another ranking of the magnetic orders.", "The ground state's moments on uranium are the spins alone, without the orbital moments that spin–orbit coupling brings. The real moments on uranium, and their order, may be quite different, or they may vanish.", "r²SCAN puts the filled 5f levels of uranium too high and the empty ones too low, so the real gap may be much wider than r²SCAN's.", "r²SCAN can choose the wrong magnetic order, or give one to a crystal that really has none."], "caution": "The crystal's structure or ground state is in some doubt; see the notes after the results.", "values": {"band_gap_eV": 1.69, "gap_type": "indirect", "valence_top_at": "Γ", "conduction_bottom_at": "zone-boundary point k = (1, 0, 0)", "least_direct_gap_eV": 1.82, "least_direct_gap_at": "zone-boundary point k = (1, 0, 0)", "band_gap_with_spin_orbit_eV": null}, "structure": {"cell": {"a": 13.632, "b": 4.087, "c": 9.367, "beta": 115.99}, "sites": [["Ba", "4i", 0.1765, 0, 0.6991], ["Cu", "4i", 0.4474, 0, 0.7022], ["U", "2a", 0, 0, 0], ["S", "2d", 0, 0.5, 0.5], ["S", "4i", 0.1433, 0, 0.3071], ["S", "4i", 0.3888, 0, 0.0653]], "relaxed_in": "r²SCAN", "starting_structure": "a calculated one from the Materials Project"}, "ground_state": {"method": "r²SCAN", "program": "dft", "energy_above_hull_meV_per_atom": 0, "band_gap_eV": 0.54, "magnetic_order": "ferromagnetic", "kind_of_order_is_decided_in_this_method": false}, "notes_on_the_results": {"notes": ["Both edges belong to the majority spin.", "The remaining notes are on the crystal's structure and ground state.", "The magnetic order is undecided, since the lowest states are too close to rank with confidence.", "The magnetic order is in doubt, since the runs that ranked the orders may have filled the orbitals differently."]}, "run_times": {"this_property": ["HSE06 single point with band energies, 2 runs (10 atoms, 36 k-points, bands at 5 k-points, spin-polarised): 7.0 to 30 min each on 16 vCPUs (AMD EPYC).", "PBEsol+U single point, 2 runs (10 atoms, 16 k-points, spin-polarised): 10 to 54 s each on 4 vCPUs (AMD EPYC).", "PBEsol+U search for the lowest filling of the orbitals (10 atoms, 16 k-points, spin-polarised, light settings): 2.8 min on 4 vCPUs (AMD EPYC).", "Together these used 10 vCPU-hours."]}}